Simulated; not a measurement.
{"formula": "SrMgZnIn2", "space_group": "I-4m2", "property": "plasma frequency and Fermi velocity", "method": {"name": "r²SCAN", "program": "The DFT code and BoltzTraP2 26.3.1", "known_error": "In our tests on 28 metals, its plasma frequencies missed the measured ones by 13% in the median and were mostly too high, most of all in the magnets Fe and FeSn, at 1.7 and 2.6 times the measured."}, "notes": ["BoltzTraP2 interpolated the bands from 153 irreducible k-points. The sums over the Fermi surface are at 300 K, without spin–orbit coupling. The plasma frequency is Drude's, unscreened. All electrons are taken to have one mean free path λ, which isn't calculated. Correlations that make electrons heavier are left out."], "structure": {"cell": {"a": 4.606, "c": 12.245}, "sites": [["Sr", "2a", 0, 0, 0], ["Mg", "2c", 0, 0.5, 0.25], ["Zn", "2d", 0, 0.5, 0.75], ["In", "4e", 0, 0, 0.384]], "relaxed_in": "r²SCAN", "starting_structure": "a calculated one from the Alexandria database"}, "values": {"plasma_frequency_eV": 5.19, "rms_fermi_velocity_1e5_m_per_s": 7.87, "resistivity_times_mean_free_path_1e-16_ohm_m2": 15.1, "lowest_plasma_frequency_eV": 5.04, "highest_plasma_frequency_eV": 5.47, "resistivity_times_mean_free_path_along_best_axis_1e-16_ohm_m2": 13.5, "resistivity_times_mean_free_path_along_worst_axis_1e-16_ohm_m2": 16.1}, "ground_state": {"method": "r²SCAN", "program": "dft", "energy_above_hull_meV_per_atom": 75, "magnetic_order": "none"}, "notes_on_the_results": {"notes": ["The plasma frequency is 5.04 eV in the ab plane and 5.47 along c, with a root mean square of 5.19. On their own k-mesh, these sums have 0.43 states per eV and atom at the Fermi level.", "The resistivity times λ is 16.1 × 10⁻¹⁶ Ω m² in the ab plane and 13.5 along c, with a harmonic mean of 15.1."]}, "run_times": {"this_property": ["r²SCAN single point with band energies, 3 runs (5 atoms, 400 k-points): from 15 s (bands at 65 k-points) to 26 s (bands at 320 k-points) on 4 vCPUs (AMD EPYC), summing to 60 s.", "BoltzTraP2, band interpolation and Boltzmann transport, 2 runs (5 atoms, 4 bands): 9 s (65 irreducible k-points) and 9 s (153 irreducible k-points) on 4 vCPUs (Intel Xeon).", "Together these used 5.2 vCPU-minutes."]}}